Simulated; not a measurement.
{"formula": "RbNbBr6", "space_group": "F-43m", "property": "Bader charges", "method": {"name": "r²SCAN+rVV10, with Bader's analysis of the density", "program": "our DFT code", "known_error": "In our tests on over 100 crystals, our DFT code's and VASP's mean charges of an element differed by 0.01 e in the median, and by about 0.3 e at most, in perchlorates, where our DFT code's match a calculation with all the electrons."}, "notes": ["A Bader charge is not an oxidation state: in a salt it's usually smaller, and in an alloy it also counts how the atoms share the space.", "Our own script averages the atoms' charges, and gives any maximum of the density on a bond between two like atoms of a non-metal or metalloid to those atoms.", "The remaining notes are on the crystal's structure and ground state.", "The gap of a halide in r²SCAN+rVV10 is typically 25 to 35% too narrow, by our tests."], "caution": "The crystal's structure or ground state is in some doubt; see the notes after the results.", "values": {"mean_charges_e": {"Rb": 0.87, "Nb": 2.19, "Br": -0.51}, "mean_basin_volumes_Å3": {"Rb": 28.4, "Nb": 12.0, "Br": 37.2}}, "structure": {"cell": {"a": 10.413}, "sites": [["Rb", "4a", 0, 0, 0], ["Nb", "4c", 0.25, 0.25, 0.25], ["Br", "24g", 0.0073, 0.25, 0.25]], "relaxed_in": "r²SCAN+rVV10", "starting_structure": "a calculated one, made by putting other elements into a structure from the Materials Project or the Crystallography Open Database and relaxing it with the learned potential PET-OMat"}, "ground_state": {"method": "r²SCAN+rVV10", "program": "our DFT code", "energy_above_hull_meV_per_atom": 30, "magnetic_order": "none"}, "notes_on_the_results": {"notes": ["The basins leave out 7% of the cell, where the density is under 0.001 electrons per bohr³.", "The remaining notes are on the crystal's structure and ground state.", "The crystal lies 30 meV per atom above another structure of this formula, one built by analogy with a form of RbNbCl₆, in space group C2/c."]}, "run_times": {"this_property": ["Our DFT code, r²SCAN+rVV10 single point with Bader charges (8 atoms, 5×5×5 k-mesh): 27 s on 4 vCPUs (Intel Xeon)."]}}